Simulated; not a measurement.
{"formula": "Yb3Ag2Al7", "space_group": "R-3m", "property": "relaxed structure and formation energy", "method": {"name": "r²SCAN", "program": "our DFT code", "known_error": "On alloys and other crystals with few anions or none in our tests, it missed measured formation enthalpies by 0.05 eV per atom and volumes by 1.5% on average. Its competing phases and elements may have used any of our builds. Put on one zero, their energies agreed within 0.13 meV per atom in nine of ten, but about one magnetic run in fifty ended in another state."}, "notes": ["A learned potential took the relaxation's first steps, and DFT finished it. No distortion of lower symmetry was looked for, except any that an order of spins or orbitals brings, so the crystal may be unstable against one.", "The hull is built from a list of measured and predicted phases of these elements, in the same method. Most of those were relaxed by a learned potential and then loosely by DFT, which in a few left the potential's cell as it was.", "In our tests the cohesive energies of 22 transition metals missed by 0.4 eV per atom on average, and a compound carries its elements' errors in proportion.", "The states at the Fermi level are averaged over about 0.1 eV.", "A label such as Yb1 counts that element's sites, in the structure's order.", "The formation energy is relative to fcc Yb, fcc Ag and fcc Al.", "Our list of phases has no other structure of this formula, so none was compared.", "r²SCAN binds trivalent Yb too weakly, by about 0.6 eV for each Yb atom beyond its usual error, and divalent YbCl₂ by 0.4, in our tests against measurement. It also puts Yb's filled 4f levels too high, which narrows the gap of a compound of divalent Yb or closes it."], "values": {"formation_energy_eV_per_atom": -0.421, "energy_above_hull_meV_per_atom": 0, "cohesive_energy_eV_per_atom": 3.5, "band_gap_eV": 0.0, "states_at_fermi_level_per_eV_per_atom": 0.63, "unenhanced_sommerfeld_coefficient_mJ_per_K2_per_mol_of_atoms": 1.49, "density_g_per_cm3": 6.6, "volume_Å3_per_atom": 19.36, "magnetic_order": "none", "formation_energy_with_spin_orbit_eV_per_atom": -0.431, "band_gap_with_spin_orbit_eV": 0.0, "states_at_fermi_level_with_spin_orbit_per_eV_per_atom": null, "dimensions_of_bonding": 3, "is_polar": false, "nearest_neighbours_Å": {"Ag–Al": 2.68, "Al–Al": 2.71, "Yb–Ag": 3.19, "Yb–Al": 3.19}, "neighbours": {"Yb1": "6 Ag at 3.19 Å, 12 Al at 3.52 Å and 2 Yb at 3.79 Å", "Yb2": "12 Al (6 at 3.19, 3 at 3.23 and 3 at 3.25 Å) and 4 Yb (3 at 3.41 and 1 at 3.79 Å)", "Ag": "6 Al (3 at 2.68 and 3 at 2.73 Å), 3 Yb at 3.19 Å and 3 Ag at 3.19 Å", "Al1": "6 Al at 2.74 Å and 6 Yb at 3.25 Å [icosahedron]", "Al2": "2 Ag at 2.68 and 2.73 Å, 5 Al (2 at 2.71, 1 at 2.74 and 2 at 2.81 Å) and 5 Yb (2 at 3.19, 1 at 3.23 and 2 at 3.52 Å) [icosahedron]"}, "lowest_mixture_of_other_formulas": [{"formula": "YbAl2", "space_group": "Fd-3m", "share_of_atoms": 0.5, "formation_energy_eV_per_atom": -0.492, "structure_is_from": "the Materials Project"}, {"formula": "YbAg2Al3", "space_group": "P6/mmm", "share_of_atoms": 0.5, "formation_energy_eV_per_atom": -0.329, "structure_is_by_analogy": true}], "energy_above_that_mixture_meV_per_atom": -11}, "structure": {"cell": {"a": 5.52, "c": 26.418}, "sites": [["Yb", "3a", 0, 0, 0], ["Yb", "6c", 0, 0, 0.1435], ["Ag", "6c", 0, 0, 0.3353], ["Al", "3b", 0, 0, 0.5], ["Al", "18h", 0.1636, 0.8364, 0.2505]], "relaxed_in": "r²SCAN", "before_relaxation": {"source": "a calculated one from the Alexandria database", "space_group": "R-3m", "cell": {"a": 5.575, "c": 26.638}, "sites": [["Yb", "3a", 0, 0, 0], ["Yb", "6c", 0, 0, 0.1429], ["Ag", "6c", 0, 0, 0.3355], ["Al", "3b", 0, 0, 0.5], ["Al", "18h", 0.1635, 0.8365, 0.2502]]}}, "notes_on_the_results": {"notes": ["The values with spin–orbit coupling rest on a further run, with no atom moved. All the others leave it out. In our tests on six compounds, our DFT code and VASP differed by 0.01 eV per atom on average in the coupling's effect on the formation energy. The states vary steeply with energy near the Fermi level, so their average can be far from the density at that level itself.", "The relaxed crystal is itself among the listed phases, one built by analogy with a form of Gd₃Ag₂Al₇.", "No lower state came from starting with parallel or opposed spins."]}, "run_times": {"relaxation_and_ground_state": ["The learned potential PET-MAD, first guess at the structure, which DFT may not use (12 atoms): 15 s on 4 vCPUs (AMD EPYC).", "Our DFT code, r²SCAN single point, 8 runs (12 atoms): from 11 s (32 k-points, spin-polarised) to 32 s (196 k-points, spin-polarised, light settings) on 4 vCPUs (Intel Xeon), summing to 2.9 min.", "Our DFT code, r²SCAN single point, 3 runs (24 atoms, spin-polarised, light settings): from 15 s (98 k-points) to 46 s (100 k-points) on 16 vCPUs (Intel Xeon), summing to 82 s.", "Our DFT code, r²SCAN relaxation (12 atoms, 196 k-points, 6 steps): 9 s on 16 vCPUs (Intel Xeon).", "Our DFT code, r²SCAN single point (12 atoms, 196 k-points, spin-polarised, light settings): 2.0 min on 4 vCPUs (Intel Xeon).", "Our DFT code, r²SCAN single point with band energies (12 atoms, 196 k-points, bands at 98 k-points): 6 s on 16 vCPUs (AMD EPYC).", "Our DFT code, r²SCAN single point with density of states (12 atoms, 108 k-points, 864-point k-mesh for the density of states): 11 s on 16 vCPUs (Intel Xeon).", "Our DFT code, r²SCAN+SOC single point with density of states (12 atoms, 108 k-points, 864-point k-mesh for the density of states): 25 s on 16 vCPUs (Intel Xeon).", "Together these used 56 vCPU-minutes."]}}